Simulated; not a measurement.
{"material": "Pd(001) on MoO₂(010) (tugarinovite structure)", "family": "metal films on metallic oxides", "design": {"metal": "Pd(001)", "substrate": "MoO2(010)"}, "interface": "Pd(001) on MoO₂(010) (tugarinovite structure)", "metal_structure": "fcc", "model": "A clean film on a clean face, at 0 K. It is strained to a common cell with at least six of its atoms to a layer, and never to a smaller one or a multiple of that, even where the two lattices match, so it usually meets the face at many different sites. The work of adhesion is the work to part them, or twice the metal's surface energy if that is less. The contact angle follows from it by the Young–Dupré equation.", "method": "r²SCAN+rVV10 with PAW at 450 eV, in the DFT code. The learned potential PET-MAD searched for the face's reconstruction and the film's placing, and DFT relaxed the lowest that it found, with the ceramic's lower half held and the film's outer layers rigid. There is no dipole correction. Each material's crystal and surface energy, and an insulator's band edges, were calculated once beforehand, and aren't among this design's timed runs.", "check_against_measurements": {"summary": "No measurement of wetting was found for these crystals, so the values are unchecked. On insulating oxides and halides, the same method's changes were 0.73 J/m² off, against 0.84 for predicting none.", "properties": {}}, "known_limit": "The work to part is the strained film's, while the metal's surface energy is the unstrained one. The contact angle, the cap on the work of adhesion and any interface energy therefore mix the two, and may be biased where the strain changes the film's area by over 5%, as it does in this cell. The size of that bias wasn't calculated. There is no Hubbard U, and no spin unless the metal is a magnet, so the oxide's metal ions at the cut face may be poorly described.", "work_of_adhesion_J_per_m2": 1.55, "work_to_part_J_per_m2": 1.55, "work_to_part_before_sides_relax_J_per_m2": 2.55, "work_to_part_by_PET_MAD_J_per_m2": 0.71, "given_back_as_sides_relax_J_per_m2": {"film": 0.13, "ceramic": 0.87}, "contact_angle_degrees": 105, "metal_surface_energy_J_per_m2": 2.1, "ceramic_surface_energy_mean_of_both_faces_J_per_m2": 2.05, "first_layer_above_highest_ceramic_atom_angstrom": 1.56, "first_layer_to_nearest_ceramic_atom": {"Pd–O": {"least_angstrom": 1.98, "mean_angstrom": 2.3, "film_atoms": 10, "film_atoms_near_the_least": 8, "near_means_within_angstrom": 0.35}, "Pd–Mo": {"least_angstrom": 2.48, "mean_angstrom": 2.93, "film_atoms": 10, "film_atoms_near_the_least": 5, "near_means_within_angstrom": 0.35}}, "in_the_top_angstrom_of_a_cell_of_the_bare_face": "2 O", "area_angstrom2": 80.6, "film_principal_strains": [0.0419, 0.0212], "angle_as_laid_between_film_shortest_in_plane_bond_and_face_shortest_repeat_degrees": 30.4, "k_mesh": [5, 2, 1], "crystals": ["MoO₂ is indexed in P21/c, with a = 5.522 Å, b = 4.864 Å, c = 5.625 Å, β = 120.2°, as DFT relaxed it. It started from the Materials Project's entry mp-559140, which PET-MAD relaxed first."], "structure_relaxed_by_PET_MAD": {"cell_angstrom": [[-5.625, 0.0, 0.0], [2.699, -14.323, 0.0], [0.0, 0.0, 27.881]], "elements": ["O", "O", "O", "O", "O", "O", "Mo", "Mo", "Mo", "Mo", "Mo", "Mo", "O", "O", "O", "O", "O", "O", "O", "O", "O", "O", "O", "O", "Mo", "Mo", "Mo", "Mo", "Mo", "Mo", "O", "O", "O", "O", "O", "O", "O", "O", "O", "O", "O", "O", "Mo", "Mo", "Mo", "Mo", "Mo", "Mo", "O", "O", "O", "O", "O", "O", "O", "O", "O", "O", "O", "O", "Mo", "Mo", "Mo", "Mo", "Mo", "Mo", "O", "O", "O", "O", "O", "O", "Pd", "Pd", "Pd", "Pd", "Pd", "Pd", "Pd", "Pd", "Pd", "Pd", "Pd", "Pd", "Pd", "Pd", "Pd", "Pd", "Pd", "Pd", "Pd", "Pd", "Pd", "Pd", "Pd", "Pd", "Pd", "Pd", "Pd", "Pd", "Pd", "Pd", "Pd", "Pd", "Pd", "Pd", "Pd", "Pd", "Pd", "Pd", "Pd", "Pd"], "positions_angstrom": [[-1.363, -11.894, 5.5], [-1.287, -2.346, 5.5], [-4.137, -7.12, 5.5], [-0.783, -9.082, 5.949], [1.991, -13.856, 5.949], [-3.558, -4.307, 5.949], [0.717, -8.257, 6.766], [-2.133, -13.031, 6.766], [-2.057, -3.482, 6.766], [-0.931, -10.72, 6.934], [-0.855, -1.171, 6.934], [-3.706, -5.946, 6.934], [0.816, -10.129, 7.657], [-4.733, -0.58, 7.657], [-1.958, -5.354, 7.657], [-3.249, -7.668, 7.828], [-0.474, -12.443, 7.828], [-0.398, -2.894, 7.828], [-3.265, -12.482, 8.226], [-3.189, -2.933, 8.226], [-0.414, -7.707, 8.226], [-2.091, -10.074, 8.269], [-2.015, -0.525, 8.269], [0.76, -5.299, 8.269], [1.898, -10.847, 9.26], [-3.651, -1.298, 9.26], [-0.876, -6.073, 9.26], [-2.044, -8.239, 9.29], [0.731, -13.014, 9.29], [-4.818, -3.465, 9.29], [-3.716, -9.022, 10.223], [-0.942, -13.796, 10.223], [-0.866, -4.247, 10.223], [-2.472, -6.62, 10.324], [0.303, -11.395, 10.324], [-5.246, -1.846, 10.324], [-2.518, -11.392, 10.68], [-2.453, -1.848, 10.671], [0.326, -6.623, 10.688], [-0.906, -9.012, 10.774], [1.871, -13.79, 10.749], [-3.689, -4.246, 10.766], [0.792, -8.257, 11.692], [-2.047, -13.032, 11.665], [-2.001, -3.478, 11.68], [-0.921, -10.843, 11.762], [-0.864, -1.29, 11.743], [-3.704, -6.072, 11.763], [0.796, -10.135, 12.637], [-4.739, -0.564, 12.581], [-1.997, -5.337, 12.648], [-3.203, -7.738, 12.736], [-0.415, -12.513, 12.702], [-0.368, -2.943, 12.692], [2.407, -12.554, 13.196], [-3.192, -2.936, 13.206], [-0.374, -7.715, 13.245], [-1.976, -10.125, 13.302], [-1.933, -0.56, 13.259], [0.856, -5.304, 13.323], [1.886, -10.838, 14.049], [-3.729, -1.221, 14.062], [-0.912, -5.986, 14.082], [-2.024, -8.215, 14.245], [0.751, -13.044, 14.223], [-4.855, -3.407, 14.23], [-3.665, -9.135, 14.954], [-0.946, -13.772, 14.969], [-0.877, -4.226, 14.962], [-2.569, -6.526, 15.102], [0.217, -11.364, 15.084], [-5.43, -1.612, 14.926], [-1.097, -6.345, 16.713], [-1.293, -9.034, 16.619], [-1.338, -11.796, 16.65], [-1.061, -14.916, 16.739], [-1.287, -17.708, 16.615], [-4.054, -6.102, 16.612], [-4.179, -8.952, 16.869], [1.627, -11.944, 16.578], [1.66, -14.758, 16.41], [1.412, -17.623, 16.762], [0.234, -4.781, 18.546], [0.18, -7.614, 18.645], [0.146, -10.528, 18.588], [0.219, -13.373, 18.515], [0.178, -16.242, 18.606], [-2.597, -4.791, 18.578], [-2.619, -7.613, 18.605], [-2.658, -10.504, 18.584], [-2.636, -13.341, 18.482], [-2.66, -16.195, 18.549], [-1.19, -6.202, 20.435], [-1.213, -9.067, 20.435], [-1.236, -11.932, 20.435], [-1.258, -14.796, 20.435], [-1.281, -17.661, 20.435], [-4.003, -6.202, 20.435], [-4.025, -9.067, 20.435], [1.577, -11.932, 20.435], [1.554, -14.796, 20.435], [1.532, -17.661, 20.435], [0.228, -4.77, 22.381], [0.205, -7.635, 22.381], [0.182, -10.499, 22.381], [0.159, -13.364, 22.381], [0.137, -16.229, 22.381], [-2.585, -4.77, 22.381], [-2.608, -7.635, 22.381], [-2.63, -10.499, 22.381], [-2.653, -13.364, 22.381], [-2.676, -16.229, 22.381]]}, "structure_relaxed_by_DFT": {"cell_angstrom": [[-5.625, 0.0, 0.0], [2.699, -14.323, 0.0], [0.0, 0.0, 27.881]], "elements": ["O", "O", "O", "O", "O", "O", "Mo", "Mo", "Mo", "Mo", "Mo", "Mo", "O", "O", "O", "O", "O", "O", "O", "O", "O", "O", "O", "O", "Mo", "Mo", "Mo", "Mo", "Mo", "Mo", "O", "O", "O", "O", "O", "O", "O", "O", "O", "O", "O", "O", "Mo", "Mo", "Mo", "Mo", "Mo", "Mo", "O", "O", "O", "O", "O", "O", "O", "O", "O", "O", "O", "O", "Mo", "Mo", "Mo", "Mo", "Mo", "Mo", "O", "O", "O", "O", "O", "O", "Pd", "Pd", "Pd", "Pd", "Pd", "Pd", "Pd", "Pd", "Pd", "Pd", "Pd", "Pd", "Pd", "Pd", "Pd", "Pd", "Pd", "Pd", "Pd", "Pd", "Pd", "Pd", "Pd", "Pd", "Pd", "Pd", "Pd", "Pd", "Pd", "Pd", "Pd", "Pd", "Pd", "Pd", "Pd", "Pd", "Pd", "Pd", "Pd", "Pd"], "positions_angstrom": [[-1.363, -11.894, 5.5], [-1.287, -2.346, 5.5], [-4.137, -7.12, 5.5], [-0.783, -9.082, 5.949], [1.991, -13.856, 5.949], [-3.558, -4.307, 5.949], [0.717, -8.257, 6.766], [-2.133, -13.031, 6.766], [-2.057, -3.482, 6.766], [-0.931, -10.72, 6.934], [-0.855, -1.171, 6.934], [-3.706, -5.946, 6.934], [0.816, -10.129, 7.657], [-4.733, -0.58, 7.657], [-1.958, -5.354, 7.657], [-3.249, -7.668, 7.828], [-0.474, -12.443, 7.828], [-0.398, -2.894, 7.828], [-3.265, -12.482, 8.226], [-3.189, -2.933, 8.226], [-0.414, -7.707, 8.226], [-2.091, -10.074, 8.269], [-2.015, -0.525, 8.269], [0.76, -5.299, 8.269], [1.898, -10.847, 9.26], [-3.651, -1.298, 9.26], [-0.876, -6.073, 9.26], [-2.044, -8.239, 9.29], [0.731, -13.014, 9.29], [-4.818, -3.465, 9.29], [-3.716, -9.022, 10.223], [-0.942, -13.796, 10.223], [-0.866, -4.247, 10.223], [-2.472, -6.62, 10.324], [0.303, -11.395, 10.324], [-5.246, -1.846, 10.324], [-2.519, -11.379, 10.685], [-2.459, -1.845, 10.679], [0.326, -6.612, 10.695], [-0.917, -9.01, 10.756], [1.859, -13.78, 10.731], [-3.699, -4.238, 10.751], [0.792, -8.242, 11.699], [-2.053, -13.02, 11.667], [-2.001, -3.473, 11.696], [-0.918, -10.842, 11.76], [-0.864, -1.292, 11.736], [-3.696, -6.062, 11.766], [0.81, -10.124, 12.603], [-4.747, -0.538, 12.534], [-1.984, -5.323, 12.612], [-3.18, -7.744, 12.697], [-0.409, -12.524, 12.699], [-0.34, -2.967, 12.641], [2.397, -12.536, 13.166], [-3.178, -2.932, 13.203], [-0.361, -7.717, 13.211], [-1.963, -10.119, 13.292], [-1.956, -0.561, 13.21], [0.861, -5.303, 13.289], [1.89, -10.805, 14.019], [-3.743, -1.205, 14.016], [-0.892, -5.98, 14.067], [-1.988, -8.201, 14.24], [0.778, -13.047, 14.221], [-4.832, -3.4, 14.253], [-3.714, -9.07, 14.842], [-0.976, -13.774, 14.909], [-0.936, -4.176, 14.857], [-2.615, -6.483, 15.018], [0.21, -11.332, 15.019], [-5.514, -1.58, 14.782], [-1.19, -6.335, 16.642], [-1.305, -9.05, 16.552], [-1.417, -11.815, 16.565], [-1.134, -14.902, 16.65], [-1.308, -17.706, 16.591], [-4.148, -6.126, 16.519], [-4.191, -8.952, 16.764], [1.546, -11.932, 16.531], [1.605, -14.772, 16.317], [1.402, -17.627, 16.67], [0.186, -4.777, 18.467], [0.158, -7.605, 18.553], [0.105, -10.512, 18.49], [0.166, -13.372, 18.431], [0.148, -16.241, 18.52], [-2.635, -4.8, 18.487], [-2.658, -7.62, 18.519], [-2.699, -10.5, 18.496], [-2.687, -13.343, 18.413], [-2.7, -16.186, 18.455], [-1.223, -6.198, 20.32], [-1.246, -9.063, 20.32], [-1.269, -11.928, 20.32], [-1.292, -14.792, 20.32], [-1.314, -17.657, 20.32], [-4.036, -6.198, 20.32], [-4.059, -9.063, 20.32], [1.544, -11.928, 20.32], [1.521, -14.792, 20.32], [1.498, -17.657, 20.32], [0.194, -4.766, 22.266], [0.172, -7.631, 22.266], [0.149, -10.495, 22.266], [0.126, -13.36, 22.266], [0.103, -16.225, 22.266], [-2.618, -4.766, 22.266], [-2.641, -7.631, 22.266], [-2.664, -10.495, 22.266], [-2.687, -13.36, 22.266], [-2.709, -16.225, 22.266]]}, "run_times": ["search of a film's placings with PET-MAD (112 atoms): 241 s on 16 vCPUs (AMD EPYC).", "r²SCAN+rVV10 relaxation of a slab, 5 runs (40 to 112 atoms): 64 to 729 s each on 16 vCPUs (AMD EPYC, Intel Xeon)."]}